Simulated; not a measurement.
{"formula": "TlNiO3", "space_group": "Pnma", "property": "relaxed structure and formation energy", "method": {"name": "r²SCAN+U (U = 2.4 eV on Ni)", "program": "our DFT code", "known_error": "On oxides and halides with a U in our tests, it missed measured formation enthalpies by 0.03 eV per atom and volumes by 1% on average. Its competing phases and elements may have used one too. Put on one zero, their energies agreed within 0.13 meV per atom in nine of ten, but about one magnetic run in fifty ended in another state."}, "notes": ["A learned potential took the relaxation's first steps, and DFT finished it. No distortion of lower symmetry was looked for, except any that an order of spins or orbitals brings, so the crystal may be unstable against one.", "The values with spin–orbit coupling rest on a further run, with no atom moved and the spins started along c. All the others leave it out. In our tests on six compounds, our DFT code and VASP differed by 0.01 eV per atom on average in the coupling's effect on the formation energy.", "The hull is built from a list of measured and predicted phases of these elements, in the same method. Most of those were relaxed by a learned potential and then loosely by DFT, which in a few left the potential's cell as it was.", "The energies of the metals with a U, and of O₂, F₂ and Cl₂, each have a shift that is fitted to measured formation enthalpies.", "The states at the Fermi level are averaged over about 0.1 eV.", "A label such as O1 counts that element's sites, in the structure's order.", "The measured crystal that matches it was made under high pressure, and may be only metastable at normal pressure.", "The formation energy is relative to hcp Tl, Ni's fitted energy and O₂'s fitted energy.", "r²SCAN+U can choose the wrong magnetic order, or give one to a crystal that really has none."], "caution": "Some of these results are doubtful; see the notes after them.", "structure": {"cell": {"a": 5.373, "b": 7.611, "c": 5.25}, "sites": [["Tl", "4c", 0.0494, 0.25, 0.4844], ["Ni", "4a", 0, 0, 0], ["O", "4c", 0.457, 0.25, 0.6043], ["O", "8d", 0.2055, 0.5568, 0.7031]], "relaxed_in": "r²SCAN+U (U = 2.4 eV on Ni)", "before_relaxation": {"source": "a measured one from the Crystallography Open Database", "space_group": "Pnma", "cell": {"a": 5.368, "b": 7.562, "c": 5.255}, "sites": [["Tl", "4c", 0.0486, 0.25, 0.486], ["Ni", "4a", 0, 0, 0], ["O", "4c", 0.454, 0.25, 0.595], ["O", "8d", 0.203, 0.551, 0.696]]}}, "values": {"formation_energy_eV_per_atom": -0.882, "energy_above_hull_meV_per_atom": 54, "band_gap_eV": 0.0, "states_at_fermi_level_per_eV_per_atom": 0.14, "unenhanced_sommerfeld_coefficient_mJ_per_K2_per_mol_of_atoms": 0.32, "density_g_per_cm3": 9.62, "volume_Å3_per_atom": 10.73, "magnetic_order": "ferromagnetic", "kind_of_order_is_decided_in_this_method": true, "net_moment_μB_per_formula_unit": 1.0, "formation_energy_with_spin_orbit_eV_per_atom": -0.862, "band_gap_with_spin_orbit_eV": 0.0, "states_at_fermi_level_with_spin_orbit_per_eV_per_atom": 0.14, "dimensions_of_bonding": 3, "is_polar": false, "nearest_neighbours_Å": {"Ni–O": 1.96, "Tl–O": 2.22}, "neighbours": {"Tl": "8 O at 2.22 to 2.73 Å [1 more O at 3.13 Å]", "Ni": "6 O (4 at 1.96 and 2 at 1.99 Å) [NiO₆ octahedron, angles 87 to 93°]", "O1": "2 Ni at 1.99 Å (145° apart) and 2 Tl at 2.22 and 2.28 Å", "O2": "2 Ni at 1.96 Å (147° apart) and 3 Tl (1 at 2.24, 1 at 2.46 and 1 at 2.73 Å)"}, "shortest_distances_of_other_pairs_Å": {"Tl–Ni": 3.08, "Tl–Tl": 3.64, "Ni–Ni": 3.76}, "lowest_mixture_of_other_formulas": [{"formula": "Tl2O3", "space_group": "Ia-3", "share_of_atoms": 0.5, "formation_energy_eV_per_atom": -0.872, "structure_is_from": "the Materials Project"}, {"formula": "Ni7O8", "space_group": "Fm-3m", "share_of_atoms": 0.429, "formation_energy_eV_per_atom": -1.166, "structure_is_from": "our own calculations"}, {"formula": "O2", "share_of_atoms": 0.071}], "energy_above_that_mixture_meV_per_atom": 54}, "measured": ["Measured at an unlisted temperature: a = 5.368 Å, b = 7.562 Å and c = 5.255 Å (Kim et al., Journal of Materials Chemistry 11, 487, 2001; COD 7221317). That crystal was made under high pressure. The relaxed volume is 0.7% larger. In the measured cell, the relaxed fractional coordinates put every atom within 0.06 Å of its measured place.", "Measured on TlNiO3 (P21/c): volume 10.66 Å³/atom (diffraction)."], "notes_on_the_results": {"notes": ["Through its 8 O, Tl shares faces with 2 Ni, edges with 4 Tl and 4 Ni, and corners with 6 Tl and 2 Ni. Through its 6 O, Ni shares faces with 2 Tl, edges with 4 Tl, and corners with 2 Tl and 6 Ni (Ni–O–Ni 145 to 147°).", "Another structure of this formula, a measured one (COD 4002507) in space group P2_1/c, lies 5 meV per atom below the crystal. That structure has a formation energy of −0.887 eV per atom and 10.7 Å³ per atom, and is listed with 20 atoms in its primitive cell. On its own mesh of k-points, that structure's gap is 0.3 eV in r²SCAN+U (a full calculation may find another magnetic order, and a gap that differs by about 1 eV).", "The relaxed crystal is itself among the listed phases, one from the Materials Project, and the Materials Project or the COD lists a sample in its space group.", "Occupations of the d shells' natural orbitals, out of 1 for each spin, with U = 2.4 eV on Ni: Ni, majority 1.00 × 2, 0.99, 0.86, 0.83 and minority 1.00, 0.99 × 2, 0.25, 0.23.", "The electrons with a U may settle in several states, and this is the lowest that a search found in this cell.", "It has no gap, as the valence and conduction bands overlap, by at least 0.55 eV.", "With spin–orbit coupling it has no gap, as the valence and conduction bands, of both spins together, overlap by at least 0.55 eV. Without it there is none, as they overlap by at least 0.55 eV. The two overlaps come from different k-points, so a change in them needn't all be the coupling's.", "The crystal comes out as a metal with its U, which suits insulators: a U favours moments, and an order of charges or orbitals that would open a gap can be missed."]}, "run_times": {"relaxation_and_ground_state": ["The learned potential PET-OMat, first guess at the structure, which DFT may not use (20 atoms): 12 s on 4 vCPUs (AMD EPYC).", "Our DFT code, r²SCAN+U single point, 19 runs (20 atoms): from 14 s to 43 s (both of those: 24 k-points, spin-polarised, light settings) on 4 vCPUs (AMD EPYC), summing to 7.3 min.", "Our DFT code, r²SCAN+U single point, 22 runs (spin-polarised): from 12 s (20 atoms, 144 k-points, light settings) to 79 s (40 atoms, 200 k-points) on 16 vCPUs (AMD EPYC), summing to 11 min.", "Our DFT code, r²SCAN+U search for the lowest filling of the orbitals, 3 runs (20 atoms, 18 k-points, spin-polarised, light settings): 23 to 40 s each on 4 vCPUs (AMD EPYC), summing to 90 s.", "Our DFT code, r²SCAN+U relaxation, 5 runs (spin-polarised): from 36 s (20 atoms, 200 k-points, 6 steps) to 2.6 min (40 atoms, 100 k-points, 5 steps) on 16 vCPUs, summing to 7.0 min.", "Our DFT code, r²SCAN+U single point with band energies, 4 runs (20 atoms, 420 k-points, spin-polarised): from 27 s (bands at 32 k-points) to 46 s (bands at 205 k-points) on 16 vCPUs (AMD EPYC), summing to 2.3 min.", "Our DFT code, r²SCAN+U single point with density of states (20 atoms, 96 k-points, 768-point k-mesh for the density of states, spin-polarised): 27 s on 16 vCPUs (AMD EPYC).", "Our DFT code, r²SCAN+U+SOC single point with density of states (20 atoms, 96 k-points, 768-point k-mesh for the density of states): 6.3 min on 16 vCPUs (AMD EPYC).", "Our DFT code, r²SCAN+U+SOC single point with band energies (20 atoms, 96 k-points, bands at 21 k-points): 2.6 min on 16 vCPUs (AMD EPYC).", "Together these used 8.5 vCPU-hours."]}}